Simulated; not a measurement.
{"material": "amorphous Ta₁₆Zr₁₅La₅Te₆₄ oxide", "nominal_atomic_percent": {"La": 1.64, "O": 67.27, "Ta": 5.24, "Te": 20.95, "Zr": 4.91}, "how_its_cells_were_made": "The learned potential PET-MAD-S 1.6 cooled 6 melts of about 100 atoms (starting temperature 2800 to 3300 K) at 62 to 73 K/ps, with its pressure corrected to DFT's, to 45% of their starting temperature, and then to 300 K in a few ps. VASP, in r²SCAN+rVV10 without spin, then relaxed each glass's atoms and volume at 0 K. Springs kept the hot anions from pairing. So fast a quench leaves more disorder than a real glass has, and the composition may really crystallise or unmix.", "cell": "Number 6 of 6. One cell's values scatter about the glass's.", "atoms_in_the_cell": {"La": 2, "O": 68, "Ta": 6, "Te": 21, "Zr": 4}, "structure": {"method": "A learned potential's quench, last relaxed in r²SCAN+rVV10 by our DFT code.", "cubic_cell_side_angstrom": 11.582, "positions_angstrom": {"La": [[1.66, 8.83, 0.42], [10.92, 3.99, 6.39]], "O": [[0.07, 10.12, 4.23], [9.38, 3.66, 11.08], [9.5, 5.51, 1.0], [10.99, 8.34, 6.68], [2.85, 10.03, 5.13], [8.22, 3.94, 4.99], [2.9, 2.04, 8.58], [6.75, 9.13, 1.01], [4.22, 7.42, 1.04], [3.1, 4.12, 6.34], [7.23, 9.34, 9.86], [5.07, 0.5, 7.99], [0.1, 2.19, 2.34], [0.71, 7.82, 2.65], [9.17, 10.23, 8.07], [11.55, 5.02, 2.37], [7.01, 9.2, 6.05], [9.28, 3.08, 8.1], [6.08, 0.26, 5.36], [6.46, 3.0, 3.45], [9.23, 11.11, 4.78], [11.52, 6.98, 0.49], [2.45, 9.43, 2.73], [3.14, 4.02, 10.31], [10.22, 1.96, 5.1], [4.76, 5.99, 10.51], [4.72, 4.73, 3.65], [7.32, 5.53, 2.6], [9.56, 8.45, 1.21], [1.8, 1.32, 10.71], [2.11, 0.51, 2.24], [0.96, 5.9, 6.03], [8.01, 8.76, 3.42], [9.42, 7.69, 10.13], [3.69, 6.49, 5.94], [7.05, 3.26, 9.54], [0.56, 3.77, 11.27], [4.92, 4.16, 0.94], [7.53, 1.84, 0.33], [3.06, 8.18, 10.32], [2.65, 6.18, 8.31], [0.57, 3.6, 8.37], [3.68, 10.43, 0.72], [2.69, 10.79, 9.19], [3.7, 1.97, 3.95], [0.04, 10.49, 11.53], [7.52, 0.48, 9.55], [2.72, 3.41, 2.17], [5.55, 9.56, 3.47], [5.08, 1.41, 1.59], [10.39, 0.9, 9.26], [9.09, 3.11, 2.49], [7.4, 0.11, 2.54], [5.64, 7.04, 7.5], [0.52, 7.54, 9.69], [6.47, 6.77, 4.79], [10.62, 6.13, 8.06], [10.21, 1.4, 0.26], [4.52, 9.46, 7.44], [7.05, 2.14, 6.96], [1.2, 3.57, 4.65], [9.67, 6.01, 5.58], [8.89, 10.63, 11.52], [7.35, 6.83, 0.12], [1.8, 9.04, 7.39], [1.06, 0.94, 4.73], [5.8, 4.45, 6.12], [11.42, 11.45, 7.01]], "Ta": [[1.66, 2.15, 3.3], [1.53, 3.07, 9.83], [4.58, 3.02, 2.67], [8.32, 8.65, 11.5], [6.48, 4.92, 4.45], [10.99, 0.17, 5.21]], "Te": [[8.34, 2.31, 3.99], [2.97, 10.49, 7.1], [9.49, 7.26, 6.91], [3.62, 11.01, 2.49], [7.56, 3.81, 7.85], [10.76, 6.37, 10.35], [6.56, 0.38, 0.87], [2.36, 5.17, 4.92], [7.26, 10.6, 8.48], [1.47, 8.87, 4.31], [5.36, 8.18, 6.01], [7.64, 5.07, 0.8], [6.42, 8.09, 2.63], [5.27, 1.54, 6.46], [10.7, 6.72, 2.31], [4.21, 5.41, 7.48], [10.33, 11.27, 1.03], [4.79, 7.91, 10.89], [10.87, 10.81, 8.74], [3.47, 0.78, 9.87], [3.53, 5.18, 0.2]], "Zr": [[1.08, 7.22, 7.71], [8.82, 2.02, 10.2], [7.37, 10.46, 4.38], [10.68, 3.52, 1.14]]}}, "density": {"method": "The volume that VASP's r²SCAN+rVV10 gave after the learned potential's quench.", "known_error": "It was 4% from the measured density (root mean square) in 45 oxide glasses and dense films.", "g_per_cm3": 5.87}, "thermal_conductivity": {"method": "Calculated by the harmonic theory of Allen and Feldman, in r²SCAN+rVV10 without spin, by our plane-wave PAW DFT code. That relaxed the cell's atoms again at its volume, to 0.003 eV/Å, and found its force constants by perturbation theory, at 500 eV and Γ. They were interpolated to 4×4×4 wavevectors, with the long-ranged forces of the Born charges. A mode's diffusivity sums its couplings to the others by the heat flux, and we gave that sum's delta function a Gaussian's standard deviation of 0.93 meV, which is four spacings of the lower half of the modes. The modes have Bose–Einstein statistics, and the structure is frozen at every temperature. Anharmonicity, the long free paths of sound waves, any electrons' heat and a film's interfaces are left out.", "known_error": "It usually reads low, and it failed its check on films. For about 55 bulk oxide glasses at room temperature, it gave a median 0.8 of the measured value, and 0.65 to 1.1 for eight in ten. About a quarter of those were measured as diffusivities, which we multiplied by our own heat capacities. For 19 oxide and nitride films the median was 0.8 too, but that range was 0.5 to 1.6, and it predicted the changes between one laboratory's films no better than assuming none. In–Zn and In–Ga–Zn oxides read 0.45 to 0.75, and no oxide of Hf or Zr could be checked. Other temperatures are nearly unchecked, and the cold values can be much lower still, as Si₃N₄'s was at 100 K.", "at_300_k_w_per_m_k": 0.537, "along_x_y_and_z_at_300_k_w_per_m_k": [0.527, 0.575, 0.508], "by_temperature_w_per_m_k": {"100 K": 0.309, "150 K": 0.397, "200 K": 0.459, "250 K": 0.504, "300 K": 0.537, "400 K": 0.579, "500 K": 0.603, "600 K": 0.617}}, "dielectric_response": {"method": "Perturbation theory in r²SCAN+rVV10 by our DFT code, on a shifted 2×2×2 mesh, with the ions' part from the harmonic modes at Γ. One soft mode can dominate that part in a cell.", "known_error": "These weren't themselves checked against measurements. In 356 oxide cells both constants were a median 2% above those of a method in VASP, whose static constant erred by about 25% against measured oxides. That one was 1.6 to 1.8 times too high for five of nine films with much La or Zr, and only 0.4 to 0.6 of the four highest measured constants, those of Nb₂O₅, SrTa₂O₆, LaLuO₃ and a bismuth borate.", "electronic_dielectric_constant": 4.33, "static_dielectric_constant": 19.3, "mean_born_charges_e": {"La": 4.42, "O": -2.25, "Ta": 6.15, "Te": 4.04, "Zr": 5.62}}, "run_times": ["r²SCAN+rVV10 relaxation, perturbation theory with a field and Allen–Feldman sums in our DFT code (101 atoms): 733 s on 16 vCPUs (AMD EPYC)."]}